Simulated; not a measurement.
{"formula": "KScP2O7", "space_group": "P2_1/c", "property": "electric field gradients and quadrupole couplings", "method": {"name": "r²SCAN", "program": "dft", "known_error": "In our tests on 74 crystals, 83 quadrupole couplings of various elements lay typically 10% from the measured ones, and within 25% four times in five, though small ones can be far off."}, "notes": ["The gradients are for atoms at rest. Vzz is the tensor's principal value of largest size. A coupling is the size of eQVzz/h, for the isotope's tabulated quadrupole moment Q (Stone, IAEA, INDC(NDS)-0833, 2021). A site's number counts its element's sites in the structure's order.", "The remaining notes are on the crystal's structure and ground state.", "The gap in r²SCAN is typically 20 to 30% too narrow, by our tests."], "values": {"sites": {"K": {"Vzz_1e21_V_per_m2": -1.23, "asymmetry": 0.55, "isotope": "39K", "quadrupole_coupling_size_MHz": 1.79, "highest_NQR_line_MHz": 0.939}, "Sc": {"Vzz_1e21_V_per_m2": 1.55, "asymmetry": 0.51, "Vzz_axis": "at 86° to its shortest bond (to O)", "isotope": "45Sc", "quadrupole_coupling_size_MHz": 8.27, "highest_NQR_line_MHz": 1.72}, "P1": {"Vzz_1e21_V_per_m2": 5.11, "asymmetry": 0.12}, "P2": {"Vzz_1e21_V_per_m2": 5.41, "asymmetry": 0.09}, "O1": {"Vzz_1e21_V_per_m2": 8.53, "asymmetry": 0.13, "isotope": "17O", "quadrupole_coupling_size_MHz": 5.28, "highest_NQR_line_MHz": 1.58}, "O2": {"Vzz_1e21_V_per_m2": 8.34, "asymmetry": 0.25, "isotope": "17O", "quadrupole_coupling_size_MHz": 5.16, "highest_NQR_line_MHz": 1.53}, "O3": {"Vzz_1e21_V_per_m2": 8.96, "asymmetry": 0.2, "isotope": "17O", "quadrupole_coupling_size_MHz": 5.54, "highest_NQR_line_MHz": 1.65}, "O4": {"Vzz_1e21_V_per_m2": 8.95, "asymmetry": 0.1, "isotope": "17O", "quadrupole_coupling_size_MHz": 5.54, "highest_NQR_line_MHz": 1.66}, "O5": {"Vzz_1e21_V_per_m2": 12.6, "asymmetry": 0.55, "isotope": "17O", "quadrupole_coupling_size_MHz": 7.82, "highest_NQR_line_MHz": 2.23}, "O6": {"Vzz_1e21_V_per_m2": 8.52, "asymmetry": 0.23, "isotope": "17O", "quadrupole_coupling_size_MHz": 5.27, "highest_NQR_line_MHz": 1.57}, "O7": {"Vzz_1e21_V_per_m2": 8.73, "asymmetry": 0.24, "isotope": "17O", "quadrupole_coupling_size_MHz": 5.4, "highest_NQR_line_MHz": 1.6}}}, "structure": {"cell": {"a": 7.455, "b": 10.42, "c": 8.399, "beta": 106.5}, "sites": [["K", "4e", 0.1753, 0.177, 0.0584], ["Sc", "4e", 0.2344, 0.5986, 0.2585], ["P", "4e", 0.1332, 0.5982, 0.8251], ["P", "4e", 0.443, 0.6395, 0.6919], ["O", "4e", 0.0073, 0.0041, 0.2208], ["O", "4e", 0.0777, 0.7307, 0.7506], ["O", "4e", 0.1428, 0.5924, 0.0058], ["O", "4e", 0.325, 0.6112, 0.5166], ["O", "4e", 0.3406, 0.5668, 0.8125], ["O", "4e", 0.3632, 0.0809, 0.7678], ["O", "4e", 0.4547, 0.7193, 0.2401]], "relaxed_in": "r²SCAN", "starting_structure": "a measured one from the Crystallography Open Database"}, "ground_state": {"method": "r²SCAN", "program": "dft", "energy_above_hull_meV_per_atom": 0, "magnetic_order": "none"}, "run_times": {"this_property": ["r²SCAN single point with electric field gradients (44 atoms, 60 k-points): 15 s on 16 vCPUs (AMD EPYC)."]}}